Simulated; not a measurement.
{"formula": "Sc8CoGa3", "space_group": "P6_3mc", "property": "optical response and colour of a metal", "method": {"name": "r²SCAN", "program": "dft", "known_error": "In our tests on 21 metals, its reflectance near 633 nm missed the measured one by 4 percentage points in the median, but by 19 to 28 in copper, TiN and AuAl₂, and in an earlier test by 38 in VN."}, "notes": ["The spectrum is that of independent particles, without local fields or spin–orbit coupling. The free electrons' damping isn't calculated, but taken as 0.1 eV. The transitions between bands are smeared by 0.1 eV, and their lifetimes, which would smooth peaks and dips, are left out.", "A reflectance is a flat surface's at normal incidence, and the colour is that of its mirror reflection in daylight. They and ε are means over polarisations. The film is free-standing and has that mean ε, and the sunlight is AM1.5G. The sphere is far smaller than the wavelength, and a value for a range is a mean over photon energy."], "caution": "Some of these results are doubtful; see the notes after them.", "values": {"unscreened_plasma_energy_of_free_electrons_eV": null, "polarisation_of_plasmon_and_onset": "none, as they are those of the mean ε", "lowest_plasmon_eV": null, "interband_onset_eV": null, "reflectance_percent": {"450 nm": 51, "550 nm": 52, "633 nm": 52, "650 nm": 52}, "permittivity_at_633_nm": {"ε1": 2.5, "ε2": 21}, "interband_ε2": {"0.5 eV": 51, "0.75 eV": 33, "1 eV": 33, "1.25 eV": 35, "1.5 eV": 31, "2 eV": 21, "3 eV": 13, "5 eV": 6.6}, "colour_CIELAB": {"L*": 77, "a*": 1, "b*": 1, "C*": 1}, "sunlight_absorbed_by_an_opaque_piece_percent": 45, "daylight_through_a_10_nm_film_percent": 23, "width_of_hyperbolic_range_eV": 0.0, "absorption_of_a_small_sphere_in_water_um2_per_um3": {"400 to 700 nm": 15, "700 to 1350 nm": 4.1}, "mean_interband_ε2_from_800_to_2500_nm": 35}, "structure": {"cell": {"a": 9.343, "c": 6.354}, "sites": [["Sc", "2a", 0, 0, 0], ["Sc", "2b", "1/3", "2/3", 0.1066], ["Sc", "6c", 0.1742, 0.8258, 0.7757], ["Sc", "6c", 0.4674, 0.5326, 0.4841], ["Co", "2b", "1/3", "2/3", 0.7155], ["Ga", "6c", 0.1638, 0.8362, 0.2382]], "relaxed_in": "r²SCAN", "starting_structure": "a guess, made by putting other elements into another crystal's structure, and relaxing or resizing it with learned potentials"}, "ground_state": {"method": "r²SCAN", "program": "dft", "energy_above_hull_meV_per_atom": 0, "magnetic_order": "none"}, "notes_on_the_results": {"notes": ["In this method it is a semimetal, whose few free carriers depend on how the Fermi level is smeared. Their plasma energy comes out about 0.8 eV (0.9 across c and 0.7 along c), which is too rough to count as a value, and the plasmon gets none either.", "Up to 8 eV, the mean ε₂ of the transitions between bands has a local peak of 51 at 0.5 eV. It is already over 1 at 0.3 eV, the lowest energy that is looked at, so no onset is given.", "At 633 nm, depending on the polarisation, it reflects 54% across c and 49% along c, a contrast of 5 points.", "The absorption of a small sphere of it in water has no strong, clear peak between 0.5 and 5 eV, but rises to 72 μm² per μm³ by 5 eV. The sphere's plasmon needs ε₁ near −3.5 and a small ε₂.", "From 1.51 eV to 1.82 eV, ε₁ is negative for one polarisation and positive for another, and that is the widest of several such stretches. But to count as hyperbolic it has to be larger in size than ε₂ in both, and no such range is 0.05 eV wide. Within that stretch it comes nearest at 1.59 eV, where ε is 6.5 + 27i across c and −7.9 + 32i along c.", "The remaining notes are on the crystal's structure and ground state.", "The ground state's bands, in r²SCAN, touch or overlap only slightly, and that functional can close a real gap."]}, "run_times": {"this_property": ["r²SCAN single point with independent-particle optics (24 atoms, 175 k-points, 374 bands, k·p interpolation between the k-points): 1.8 min on 16 vCPUs (AMD EPYC)."]}}